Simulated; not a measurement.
{"formula": "Rb2CoI4", "space_group": "P2_1/m", "property": "lattice thermal conductivity", "of": {"temperature_K": 600}, "method": {"name": "the phonons' Boltzmann equation by relaxation times, with three-phonon and isotope scattering but none by spins, and wave-like tunnelling between branches, on forces from r²SCAN+U+rVV10", "program": "The DFT code and phono3py 4.13, with our own scripts for the force constants", "known_error": "In our tests near 300 K, some in PBEsol, crystals that were too anharmonic for this method or had imaginary modes came out at 0.3 to 4 times the measured value."}, "notes": ["An element's sites are numbered in the order in which the structure lists them.", "Wavevectors q are in the reciprocal axes of the conventional cell.", "The values leave out spin–orbit coupling.", "The remaining notes are on the crystal's structure and ground state.", "In our tests on five chlorides and bromides, the gap in r²SCAN with a U was up to 1.5 eV too narrow.", "With spin–orbit coupling a gap in r²SCAN+U+rVV10 is usually too narrow, so it needn't be nearer the real one than the gap without.", "r²SCAN+U+rVV10 can choose the wrong magnetic order, or give one to a crystal that really has none."], "caution": "Some of these results are doubtful; see the notes after them.", "structure": {"cell": {"a": 7.582, "b": 8.03, "c": 10.288, "beta": 109.76}, "sites": [["Rb", "2e", 0.1972, 0.25, 0.0377], ["Rb", "2e", 0.2972, 0.25, 0.5866], ["Co", "2e", 0.8014, 0.25, 0.2146], ["I", "2e", 0.5804, 0.25, 0.3607], ["I", "2e", 0.631, 0.25, 0.9459], ["I", "4f", 0.0242, 0.5056, 0.2792]], "relaxed_in": "r²SCAN+U+rVV10 (U = 2.3 eV on Co)", "starting_structure": "a measured one from the Crystallography Open Database"}, "values": {"conductivity_W_per_m_K": null}, "ground_state": {"method": "r²SCAN+U+rVV10", "program": "dft", "energy_above_hull_meV_per_atom": 0, "magnetic_order": "antiferromagnetic"}, "notes_on_the_results": {"notes": ["The conductivity isn't settled, since the fitted force constants give imaginary phonons, among them one of 4i cm⁻¹ at q = (1/3, 0, −1/6) (in the Brillouin zone of P2_1/m), with 89% of its kinetic energy on I (43% on I2 and 23% on I1), which may be the fit's error or a real instability.", "With the imaginary modes simply left out, phono3py gives 0.14 W/(m K) at 600 K, as a mean over directions, with principal values from 0.12 to 0.16. That is by relaxation times and tunnelling, and without four-phonon scattering. It may be far off, and counts as no value. In our test in DFT, five real crystals with modes of up to 110i cm⁻¹ came out at 0.3 to 1.9 times their measured conductivities.", "The forces are those of the antiferromagnetic state that was calculated, at 0 K. Its spins or orbitals then have less symmetry than the crystal, so the fit averages the force constants over their domains, and misses the harmonic forces by 0.4%. Heat that the spins carry is left out, and so is their scattering of phonons. That scattering would lower the lattice's part, above all where the spins are disordered. In our test at 300 K, MnF₂, MnO and MnTe, and NiO and Fe₂O₃ with a U, came out at 0.7 to 1.4 times their measured conductivities, but Cr₂O₃ at 3.4 times.", "Its harmonic spectrum, by frozen waves, leaves it unsettled whether any mode is imaginary. The lowest came out at 4i cm⁻¹ at q = (1/3, 0, −1/6).", "The remaining notes are on the crystal's structure and ground state.", "The ground state's band edges weren't searched for again with spin–orbit coupling, so its gap with that may be too wide."]}, "run_times": {"this_property": ["Drawing of randomly displaced supercells: 2 s on 4 vCPUs (AMD EPYC).", "r²SCAN+U+rVV10 single point, 54 runs (spin-polarised): from 45 s (84 atoms, 1 k-point) to 4.2 min (140 atoms, 2 k-points) on 16 vCPUs (AMD EPYC), summing to 2.0 h.", "PBEsol+U single point, 4 runs (28 atoms, 12 k-points, spin-polarised): 19 to 21 s each on 16 vCPUs (AMD EPYC), summing to 80 s.", "PBEsol+U search for the lowest filling of the orbitals (28 atoms, 3 k-points, spin-polarised, light settings): 2.4 min on 4 vCPUs (AMD EPYC).", "PBEsol+U search for the lowest filling of the orbitals (28 atoms, 4 k-points, spin-polarised, light settings): 67 s on 16 vCPUs (AMD EPYC).", "PBEsol+U relaxation, 3 runs (28 atoms, spin-polarised): from 70 s (12 k-points, 10 steps) to 1.8 min (12 k-points, 8 steps) on 16 vCPUs (AMD EPYC), summing to 4.1 min.", "PBEsol+U single point with band energies, 2 runs (28 atoms, 48 k-points, spin-polarised): 1.9 min (bands at 48 k-points) and 2.8 min (bands at 44 k-points) on 16 vCPUs (AMD EPYC).", "PBEsol+U DFPT permittivity and Born charges with their ground state (28 atoms, 18 k-points, further k-points of its own for the field's response, spin-polarised): 8.2 min on 16 vCPUs (AMD EPYC).", "phono3py, harmonic phonons, after a fit of force constants to given forces (14 atoms, 567 q-points): 89 s on 16 vCPUs (AMD EPYC).", "phono3py, phonon Boltzmann transport by relaxation times with three-phonon scattering, after a fit of force constants to given forces (14 atoms, 567 q-points): 3.6 min on 16 vCPUs (AMD EPYC).", "Together these used 38 vCPU-hours."]}}